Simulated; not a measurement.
{"material": "Mg₀.₁₂₅Zn₀.₈₇₅O/Cd₀.₀₆₂₅Zn₀.₉₃₇₅O on GaN(10−10)", "family": "junctions of wurtzite nitrides and oxides", "design": {"substrate": "GaN", "face": "10-10", "first": "Mg0.125Zn0.875O", "second": "Cd0.0625Zn0.9375O"}, "junction": "Mg₀.₁₂₅Zn₀.₈₇₅O/Cd₀.₀₆₂₅Zn₀.₉₃₇₅O on GaN(10−10)", "substrate": "GaN", "face": "10-10", "method": "VASP. Each layer is strained to the substrate's lattice and relaxed in r²SCAN+rVV10. Its band edges are HSE06's, plus the shift that spin–orbit coupling gives the valence edge in r²SCAN. A superlattice of the two, relaxed in r²SCAN, lines them up. An alloy's conduction edge is the centre of its lowest unfolded valley.", "check_against_measurements": {"summary": "Against ten measured wurtzite junctions, all with GaN or ZnO as one side, changes in the barrier for holes were worse than predicting none. That comes from ScAlN on GaN, which missed a second-hand value (Jin et al., 2020, as quoted by Lonergan et al., 2026) by 0.79 eV. Our DFT code gives the same barrier within 0.01, and the cause is unchecked. Scandium was left out of these rules after that was seen. The other nine missed by 0.07 on average, where their measured barriers average only 0.11 and none is over 0.25, so they miss the bar too. Of four barriers for electrons, two came out at about half the measured value, and one at over twice it. Larger barriers are unchecked, and the gaps weren't scored.", "properties": {"barrier for electrons": {"bar": "missed, with only four measured junctions against the six needed, which were 0.18 eV off on barriers that average 0.33", "least_change_taken_as_resolved": "0.35 eV"}, "barrier for holes": {"bar": "missed, with an error in a change of 0.25 eV, or 0.09 without one junction with scandium, where predicting no change has 0.17 and the bar is half of that", "least_change_taken_as_resolved": "0.35 eV"}}, "failed": {"barrier for holes, counting one junction with scandium, which was then left out of the family": "an error in a change of 0.25 eV, against a bar of 0.09 and 0.17 for predicting no change"}}, "limits": "The atoms are at rest and the interfaces abrupt. Each layer is taken as coherent and uniform, whether or not it could be grown so. This method's gaps are mostly too small, by up to about 0.3 eV in cubic III–V compounds, 0.5 in cubic II–VI ones and 0.9 in ZnO, so it can close a narrow gap that is really open. An alloy's small cell can split its top valence bands without any strain, which lifts its valence edge. The small cell also mixes the valleys, so the conduction edge can lie 0.3 eV above the cell's lowest level, and is then uncertain by about 0.1.", "definition": "A barrier is the step in energy that a carrier meets in passing from the first layer into the second, as the mean of the superlattice's two interfaces. For electrons it is the second layer's conduction edge less the first's, and for holes the first layer's valence edge less the second's.", "barriers_eV": {"HSE06": {"electrons": -0.301, "holes": -0.148}, "HSE06 with spin–orbit coupling": {"electrons": -0.301, "holes": -0.147}}, "alignment_as_calculated": "of type I, with both carriers in the second layer, though its smaller barrier is near enough to zero for the method's error to change the type", "first_layer": {"material": "Mg0.125Zn0.875O", "cell": "one special quasirandom structure of 32 atoms", "unstrained_a_by_Vegards_law_A": 3.229, "mean_strain_in_plane_percent": -1.03, "strain_along_growth_axis_percent": 1.27, "mean_tensile_stress_in_plane_GPa": -1.6, "mean_bond_lengths_A": {"Mg–O": 1.954, "Zn–O": 1.967}, "band_gap_eV": {"HSE06": 2.749, "HSE06 with spin–orbit coupling": 2.742}, "HSE06_valleys_above_conduction_edge_eV": {"Γ": [0.0], "U": [4.66, 4.71, 4.66], "M": [5.22, 5.35, 5.22], "K": [6.55]}, "r2SCAN_splitting_of_top_two_valence_bands_by_strain_and_the_cells_low_symmetry_eV": 0.074, "structure_before_relaxing": {"cell_A": [[10.362, 0.0, 0.0], [0.0, 6.364, 0.0], [0.0, -3.182, 5.628]], "symbols": ["Mg", "O", "Zn", "O", "Zn", "O", "Mg", "O", "Zn", "O", "Zn", "O", "Zn", "O", "Zn", "O", "Zn", "O", "Zn", "O", "Zn", "O", "Zn", "O", "Zn", "O", "Zn", "O", "Zn", "O", "Zn", "O"], "positions_A": [[1.295, 0.0, 1.876], [3.238, 0.0, 1.876], [3.886, 1.591, 0.938], [0.648, 1.591, 0.938], [1.295, -1.591, 4.69], [3.238, -1.591, 4.69], [3.886, 0.0, 3.752], [0.648, 0.0, 3.752], [1.295, 3.182, 1.876], [3.238, 3.182, 1.876], [3.886, 4.773, 0.938], [0.648, 4.773, 0.938], [1.295, 1.591, 4.69], [3.238, 1.591, 4.69], [3.886, 3.182, 3.752], [0.648, 3.182, 3.752], [6.476, 0.0, 1.876], [8.419, 0.0, 1.876], [9.067, 1.591, 0.938], [5.829, 1.591, 0.938], [6.476, -1.591, 4.69], [8.419, -1.591, 4.69], [9.067, 0.0, 3.752], [5.829, 0.0, 3.752], [6.476, 3.182, 1.876], [8.419, 3.182, 1.876], [9.067, 4.773, 0.938], [5.829, 4.773, 0.938], [6.476, 1.591, 4.69], [8.419, 1.591, 4.69], [9.067, 3.182, 3.752], [5.829, 3.182, 3.752]]}, "structure_after_relaxing": {"cell_A": [[10.362, 0.0, 0.0], [0.0, 6.364, 0.0], [0.0, -3.182, 5.664]], "symbols": ["Mg", "O", "Zn", "O", "Zn", "O", "Mg", "O", "Zn", "O", "Zn", "O", "Zn", "O", "Zn", "O", "Zn", "O", "Zn", "O", "Zn", "O", "Zn", "O", "Zn", "O", "Zn", "O", "Zn", "O", "Zn", "O"], "positions_A": [[1.27, 0.003, 1.882], [3.23, -0.0, 1.922], [3.868, 1.575, 0.94], [0.662, 1.588, 0.926], [1.281, -1.587, 4.731], [3.256, -1.583, 4.738], [3.872, -0.003, 3.77], [0.676, 0.001, 3.745], [1.282, 3.184, 1.885], [3.257, 3.182, 1.907], [3.867, 4.789, 0.939], [0.662, 4.78, 0.927], [1.281, 1.589, 4.732], [3.256, 1.579, 4.737], [3.862, 3.18, 3.779], [0.665, 3.183, 3.754], [6.477, 0.001, 1.903], [8.45, -0.001, 1.908], [9.053, 1.597, 0.931], [5.844, 1.587, 0.926], [6.463, -1.587, 4.725], [8.433, -1.593, 4.735], [9.066, -0.002, 3.776], [5.83, 0.001, 3.757], [6.454, 3.184, 1.895], [8.427, 3.181, 1.907], [9.053, 4.764, 0.932], [5.843, 4.78, 0.926], [6.463, 1.589, 4.726], [8.434, 1.589, 4.736], [9.055, 3.179, 3.765], [5.839, 3.183, 3.758]]}}, "second_layer": {"material": "Cd0.0625Zn0.9375O", "cell": "one special quasirandom structure of 32 atoms", "unstrained_a_by_Vegards_law_A": 3.251, "mean_strain_in_plane_percent": -1.75, "strain_along_growth_axis_percent": 2.16, "mean_tensile_stress_in_plane_GPa": -2.7, "mean_bond_lengths_A": {"Cd–O": 2.148, "Zn–O": 1.966}, "band_gap_eV": {"HSE06": 2.3, "HSE06 with spin–orbit coupling": 2.294}, "HSE06_valleys_above_conduction_edge_eV": {"Γ": [0.0], "U": [4.78, 4.86, 4.78], "M": [5.21, 5.38, 5.21], "K": [6.83]}, "r2SCAN_splitting_of_top_two_valence_bands_by_strain_and_the_cells_low_symmetry_eV": 0.105, "structure_before_relaxing": {"cell_A": [[10.362, 0.0, 0.0], [0.0, 6.364, 0.0], [0.0, -3.182, 5.691]], "symbols": ["Cd", "O", "Zn", "O", "Zn", "O", "Zn", "O", "Zn", "O", "Zn", "O", "Zn", "O", "Zn", "O", "Zn", "O", "Zn", "O", "Zn", "O", "Zn", "O", "Zn", "O", "Zn", "O", "Zn", "O", "Zn", "O"], "positions_A": [[1.295, 0.0, 1.897], [3.238, 0.0, 1.897], [3.886, 1.591, 0.948], [0.648, 1.591, 0.948], [1.295, -1.591, 4.742], [3.238, -1.591, 4.742], [3.886, 0.0, 3.794], [0.648, 0.0, 3.794], [1.295, 3.182, 1.897], [3.238, 3.182, 1.897], [3.886, 4.773, 0.948], [0.648, 4.773, 0.948], [1.295, 1.591, 4.742], [3.238, 1.591, 4.742], [3.886, 3.182, 3.794], [0.648, 3.182, 3.794], [6.476, 0.0, 1.897], [8.419, 0.0, 1.897], [9.067, 1.591, 0.948], [5.829, 1.591, 0.948], [6.476, -1.591, 4.742], [8.419, -1.591, 4.742], [9.067, 0.0, 3.794], [5.829, 0.0, 3.794], [6.476, 3.182, 1.897], [8.419, 3.182, 1.897], [9.067, 4.773, 0.948], [5.829, 4.773, 0.948], [6.476, 1.591, 4.742], [8.419, 1.591, 4.742], [9.067, 3.182, 3.794], [5.829, 3.182, 3.794]]}, "structure_after_relaxing": {"cell_A": [[10.362, 0.0, 0.0], [0.0, 6.364, 0.0], [0.0, -3.182, 5.753]], "symbols": ["Cd", "O", "Zn", "O", "Zn", "O", "Zn", "O", "Zn", "O", "Zn", "O", "Zn", "O", "Zn", "O", "Zn", "O", "Zn", "O", "Zn", "O", "Zn", "O", "Zn", "O", "Zn", "O", "Zn", "O", "Zn", "O"], "positions_A": [[1.317, 0.001, 1.964], [3.49, 0.002, 1.946], [3.918, 1.618, 0.922], [0.584, 1.692, 0.867], [1.274, -1.597, 4.814], [3.256, -1.589, 4.819], [3.922, 0.0, 3.856], [0.578, 0.001, 3.964], [1.267, 3.183, 1.913], [3.249, 3.182, 1.927], [3.918, 4.748, 0.924], [0.585, 4.675, 0.867], [1.274, 1.6, 4.814], [3.256, 1.588, 4.82], [3.841, 3.181, 3.809], [0.688, 3.183, 3.794], [6.445, 0.001, 1.932], [8.434, -0.0, 1.948], [8.992, 1.601, 0.935], [5.885, 1.603, 0.925], [6.456, -1.61, 4.798], [8.416, -1.615, 4.81], [8.986, -0.002, 3.841], [5.888, -0.0, 3.822], [6.46, 3.182, 1.949], [8.422, 3.181, 1.965], [8.992, 4.761, 0.937], [5.885, 4.763, 0.926], [6.456, 1.608, 4.8], [8.417, 1.612, 4.812], [9.068, 3.179, 3.82], [5.811, 3.181, 3.804]]}}, "superlattice_before_relaxing": {"cell_A": [[10.362, 0.0, 0.0], [0.0, 6.364, 0.0], [0.0, 0.0, 22.833]], "symbols": ["Mg", "O", "Zn", "O", "Zn", "O", "Mg", "O", "Zn", "O", "Zn", "O", "Zn", "O", "Zn", "O", "Zn", "O", "Zn", "O", "Zn", "O", "Zn", "O", "Zn", "O", "Zn", "O", "Zn", "O", "Zn", "O", "Mg", "O", "Zn", "O", "Zn", "O", "Mg", "O", "Zn", "O", "Zn", "O", "Zn", "O", "Zn", "O", "Zn", "O", "Zn", "O", "Zn", "O", "Zn", "O", "Zn", "O", "Zn", "O", "Zn", "O", "Zn", "O", "Cd", "O", "Zn", "O", "Zn", "O", "Zn", "O", "Zn", "O", "Zn", "O", "Zn", "O", "Zn", "O", "Zn", "O", "Zn", "O", "Zn", "O", "Zn", "O", "Zn", "O", "Zn", "O", "Zn", "O", "Zn", "O", "Cd", "O", "Zn", "O", "Zn", "O", "Zn", "O", "Zn", "O", "Zn", "O", "Zn", "O", "Zn", "O", "Zn", "O", "Zn", "O", "Zn", "O", "Zn", "O", "Zn", "O", "Zn", "O", "Zn", "O", "Zn", "O"], "positions_A": [[1.27, 0.003, 1.882], [3.23, 6.364, 1.922], [3.868, 1.575, 0.94], [0.662, 1.588, 0.926], [1.281, 4.777, 4.731], [3.256, 4.781, 4.738], [3.872, 6.361, 3.77], [0.676, 0.001, 3.745], [1.282, 3.184, 1.885], [3.257, 3.182, 1.907], [3.867, 4.789, 0.939], [0.662, 4.78, 0.927], [1.281, 1.589, 4.732], [3.256, 1.579, 4.737], [3.862, 3.18, 3.779], [0.665, 3.183, 3.754], [6.477, 0.001, 1.903], [8.45, 6.363, 1.908], [9.053, 1.597, 0.931], [5.844, 1.587, 0.926], [6.463, 4.777, 4.725], [8.433, 4.771, 4.735], [9.066, 6.362, 3.776], [5.83, 0.001, 3.757], [6.454, 3.184, 1.895], [8.427, 3.181, 1.907], [9.053, 4.764, 0.932], [5.843, 4.78, 0.926], [6.463, 1.589, 4.726], [8.434, 1.589, 4.736], [9.055, 3.179, 3.765], [5.839, 3.183, 3.758], [1.27, 3.185, 7.546], [3.23, 3.182, 7.586], [3.868, 4.757, 6.604], [0.662, 4.77, 6.59], [1.281, 1.595, 10.395], [3.256, 1.599, 10.402], [3.872, 3.179, 9.434], [0.676, 3.183, 9.408], [1.282, 0.002, 7.549], [3.257, 0.0, 7.571], [3.867, 1.607, 6.603], [0.662, 1.598, 6.591], [1.281, 4.771, 10.396], [3.256, 4.761, 10.401], [3.862, 6.362, 9.443], [0.665, 0.001, 9.418], [6.477, 3.183, 7.567], [8.45, 3.181, 7.572], [9.053, 4.779, 6.595], [5.844, 4.769, 6.59], [6.463, 1.595, 10.389], [8.433, 1.589, 10.399], [9.066, 3.18, 9.439], [5.83, 3.183, 9.421], [6.454, 0.002, 7.559], [8.427, 6.363, 7.57], [9.053, 1.582, 6.596], [5.843, 1.598, 6.59], [6.463, 4.771, 10.39], [8.434, 4.771, 10.4], [9.055, 6.361, 9.429], [5.839, 0.001, 9.422], [1.317, 0.001, 13.292], [3.49, 0.002, 13.273], [3.918, 1.618, 12.25], [0.584, 1.692, 12.194], [1.274, 4.767, 16.142], [3.256, 4.775, 16.146], [3.922, 0.0, 15.184], [0.578, 0.001, 15.291], [1.267, 3.183, 13.24], [3.249, 3.182, 13.255], [3.918, 4.748, 12.252], [0.585, 4.675, 12.194], [1.274, 1.6, 16.142], [3.256, 1.588, 16.148], [3.841, 3.181, 15.136], [0.688, 3.183, 15.122], [6.445, 0.001, 13.259], [8.434, 6.364, 13.276], [8.992, 1.601, 12.263], [5.885, 1.603, 12.252], [6.456, 4.754, 16.126], [8.416, 4.749, 16.138], [8.986, 6.362, 15.169], [5.888, 6.364, 15.149], [6.46, 3.182, 13.277], [8.422, 3.181, 13.292], [8.992, 4.761, 12.265], [5.885, 4.763, 12.254], [6.456, 1.608, 16.127], [8.417, 1.612, 16.14], [9.068, 3.179, 15.148], [5.811, 3.181, 15.132], [1.317, 3.183, 19.045], [3.49, 3.184, 19.026], [3.918, 4.8, 18.003], [0.584, 4.874, 17.947], [1.274, 1.585, 21.895], [3.256, 1.593, 21.899], [3.922, 3.182, 20.937], [0.578, 3.183, 21.044], [1.267, 0.001, 18.993], [3.249, 0.0, 19.008], [3.918, 1.566, 18.005], [0.585, 1.493, 17.947], [1.274, 4.782, 21.894], [3.256, 4.77, 21.901], [3.841, 6.363, 20.889], [0.688, 0.001, 20.875], [6.445, 3.183, 19.012], [8.434, 3.182, 19.029], [8.992, 4.783, 18.016], [5.885, 4.785, 18.005], [6.456, 1.572, 21.878], [8.416, 1.567, 21.891], [8.986, 3.18, 20.922], [5.888, 3.182, 20.902], [6.46, 0.0, 19.03], [8.422, 6.363, 19.045], [8.992, 1.579, 18.018], [5.885, 1.581, 18.006], [6.456, 4.79, 21.88], [8.417, 4.794, 21.893], [9.068, 6.361, 20.901], [5.811, 6.363, 20.885]]}, "superlattice_after_relaxing": {"cell_A": [[10.362, 0.0, 0.0], [0.0, 6.364, 0.0], [0.0, 0.0, 22.833]], "symbols": ["Mg", "O", "Zn", "O", "Zn", "O", "Mg", "O", "Zn", "O", "Zn", "O", "Zn", "O", "Zn", "O", "Zn", "O", "Zn", "O", "Zn", "O", "Zn", "O", "Zn", "O", "Zn", "O", "Zn", "O", "Zn", "O", "Mg", "O", "Zn", "O", "Zn", "O", "Mg", "O", "Zn", "O", "Zn", "O", "Zn", "O", "Zn", "O", "Zn", "O", "Zn", "O", "Zn", "O", "Zn", "O", "Zn", "O", "Zn", "O", "Zn", "O", "Zn", "O", "Cd", "O", "Zn", "O", "Zn", "O", "Zn", "O", "Zn", "O", "Zn", "O", "Zn", "O", "Zn", "O", "Zn", "O", "Zn", "O", "Zn", "O", "Zn", "O", "Zn", "O", "Zn", "O", "Zn", "O", "Zn", "O", "Cd", "O", "Zn", "O", "Zn", "O", "Zn", "O", "Zn", "O", "Zn", "O", "Zn", "O", "Zn", "O", "Zn", "O", "Zn", "O", "Zn", "O", "Zn", "O", "Zn", "O", "Zn", "O", "Zn", "O", "Zn", "O"], "positions_A": [[1.276, 0.002, 1.912], [3.232, 6.366, 1.913], [3.864, 1.577, 0.922], [0.659, 1.567, 0.959], [1.277, 4.776, 4.725], [3.255, 4.786, 4.723], [3.869, 6.366, 3.76], [0.668, 0.001, 3.754], [1.272, 3.184, 1.878], [3.252, 3.184, 1.886], [3.864, 4.791, 0.922], [0.659, 4.8, 0.959], [1.277, 1.591, 4.725], [3.255, 1.581, 4.723], [3.858, 3.184, 3.764], [0.659, 3.183, 3.749], [6.466, 0.003, 1.899], [8.435, 6.365, 1.903], [9.049, 1.594, 0.918], [5.836, 1.586, 0.91], [6.456, 4.777, 4.723], [8.427, 4.772, 4.727], [9.056, 6.364, 3.768], [5.821, 0.001, 3.752], [6.451, 3.185, 1.879], [8.425, 3.183, 1.889], [9.048, 4.773, 0.918], [5.836, 4.783, 0.91], [6.456, 1.59, 4.723], [8.427, 1.593, 4.727], [9.047, 3.182, 3.753], [5.837, 3.183, 3.746], [1.276, 3.183, 7.51], [3.231, 3.183, 7.577], [3.867, 4.76, 6.591], [0.658, 4.769, 6.579], [1.28, 1.611, 10.357], [3.261, 1.605, 10.417], [3.859, 3.182, 9.427], [0.68, 3.182, 9.348], [1.274, 0.001, 7.534], [3.254, 0.001, 7.568], [3.867, 1.606, 6.591], [0.658, 1.597, 6.579], [1.28, 4.752, 10.358], [3.261, 4.758, 10.418], [3.853, 6.364, 9.446], [0.67, -0.0, 9.407], [6.47, 3.183, 7.57], [8.441, 3.182, 7.566], [9.047, 4.78, 6.588], [5.841, 4.771, 6.59], [6.46, 1.6, 10.387], [8.425, 1.592, 10.396], [9.073, 3.18, 9.436], [5.811, 3.181, 9.42], [6.452, 0.001, 7.569], [8.427, 6.364, 7.57], [9.046, 1.585, 6.588], [5.841, 1.594, 6.59], [6.459, 4.763, 10.388], [8.425, 4.768, 10.396], [9.056, 6.362, 9.435], [5.83, -0.001, 9.432], [1.3, -0.0, 13.262], [3.476, -0.0, 13.287], [3.919, 1.613, 12.269], [0.588, 1.708, 12.165], [1.278, 4.762, 16.148], [3.26, 4.773, 16.15], [3.923, -0.001, 15.191], [0.592, -0.002, 15.284], [1.273, 3.181, 13.239], [3.253, 3.182, 13.27], [3.919, 4.75, 12.269], [0.588, 4.656, 12.165], [1.278, 1.599, 16.148], [3.26, 1.589, 16.15], [3.851, 3.181, 15.145], [0.695, 3.181, 15.122], [6.453, -0.001, 13.273], [8.448, 6.363, 13.283], [8.995, 1.606, 12.278], [5.89, 1.601, 12.272], [6.464, 4.754, 16.136], [8.426, 4.748, 16.145], [8.997, 6.361, 15.18], [5.892, 6.362, 15.161], [6.46, 3.181, 13.29], [8.425, 3.181, 13.305], [8.996, 4.756, 12.278], [5.89, 4.762, 12.272], [6.464, 1.607, 16.136], [8.426, 1.611, 16.145], [9.077, 3.179, 15.155], [5.822, 3.181, 15.147], [1.307, 3.182, 19.11], [3.481, 3.182, 19.031], [3.916, 4.794, 18.006], [0.6, 4.859, 17.964], [1.276, 1.563, 21.938], [3.253, 1.59, 21.878], [3.93, 3.182, 20.943], [0.574, 3.182, 21.127], [1.273, -0.001, 19.001], [3.254, -0.0, 19.002], [3.916, 1.57, 18.006], [0.6, 1.504, 17.964], [1.276, 4.801, 21.938], [3.253, 4.775, 21.878], [3.851, 6.365, 20.88], [0.683, -0.0, 20.886], [6.45, 3.182, 19.014], [8.444, 3.181, 19.031], [9.006, 4.783, 18.019], [5.886, 4.78, 18.011], [6.458, 1.569, 21.882], [8.424, 1.566, 21.892], [8.981, 3.181, 20.922], [5.899, 3.182, 20.906], [6.463, -0.001, 19.025], [8.426, 6.363, 19.039], [9.005, 1.578, 18.019], [5.886, 1.582, 18.012], [6.458, 4.795, 21.882], [8.424, 4.796, 21.893], [9.064, 6.362, 20.894], [5.824, 6.364, 20.88]]}, "run_times": ["r²SCAN+rVV10 relaxation of a strained layer in VASP, 2 runs (32 atoms): 1,848 to 2,146 s each on 16 vCPUs (AMD EPYC).", "r²SCAN and HSE06 levels of a strained layer in VASP, 2 runs (32 atoms): 4,360 to 5,313 s each on 16 vCPUs (AMD EPYC, Intel Xeon).", "r²SCAN levels of a strained layer, without and with spin–orbit coupling, in VASP, 2 runs (32 atoms): 1,145 to 1,168 s each on 16 vCPUs (AMD EPYC).", "r²SCAN relaxation of the superlattice in VASP (128 atoms): 2,166 s on 60 vCPUs (AMD EPYC)."]}